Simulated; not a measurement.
{"formula": "VFe4Co", "space_group": "P4/mmm", "property": "Bader charges", "method": {"name": "r²SCAN, with Bader's analysis of the density", "program": "our DFT code", "known_error": "In our tests on over 100 crystals, our DFT code's and VASP's mean charges of an element differed by 0.01 e in the median, and by about 0.3 e at most, in perchlorates, where our DFT code's match a calculation with all the electrons."}, "notes": ["Sites are numbered by element in the order of the structure's list, and are given only where an element's atoms differ by 0.05 e or more.", "A Bader charge is not an oxidation state: in a salt it's usually smaller, and in an alloy it also counts how the atoms share the space.", "Our own script averages the atoms' charges, and gives any maximum of the density on a bond between two like atoms of a non-metal or metalloid to those atoms.", "Electrons between the atoms, as in an electride, count as an atom's unless the density has a maximum there.", "The remaining notes are on the crystal's structure and ground state.", "r²SCAN puts the magnetic metals Cr, Fe and Co too low in energy beside many of their compounds, so one that has been made can seem unstable, most of all where that element is among its competing phases.", "r²SCAN can give a metal moments that are too large, or that the real one lacks, and can choose the wrong order."], "values": {"mean_charges_e": {"V": 0.83, "Fe": -0.14, "Co": -0.25}, "charges_of_unlike_sites_e": {"Fe1": 0.12, "Fe2": -0.41}, "mean_basin_volumes_Å3": {"V": 10.2, "Fe": 12.2, "Co": 12.1}}, "structure": {"cell": {"a": 2.882, "c": 8.56}, "sites": [["V", "1a", 0, 0, 0], ["Fe", "2g", 0, 0, 0.3382], ["Fe", "2h", 0.5, 0.5, 0.1693], ["Co", "1d", 0.5, 0.5, 0.5]], "relaxed_in": "r²SCAN", "starting_structure": "a calculated one from the Alexandria database"}, "ground_state": {"method": "r²SCAN", "program": "our DFT code", "energy_above_hull_meV_per_atom": 20, "magnetic_order": "ferrimagnetic"}, "run_times": {"this_property": ["Our DFT code, r²SCAN single point with Bader charges (6 atoms, 1,152 k-points, spin-polarised): 70 s on 4 vCPUs (AMD EPYC)."]}}